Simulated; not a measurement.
{"formula": "LaBiO2S", "space_group": "P2_1/m", "property": "refractive index and optical absorption", "method": {"name": "r²SCAN with spin–orbit coupling, by independent particles, with the shift that would give HSE06's gap without the coupling, and without excitons, local fields or phonons", "program": "dft", "known_error": "In our tests it missed 15 measured gaps of compounds of Tl, Pb or Bi by 0.4 eV on average, mostly too low, and eight refractive indices were 4% too high."}, "notes": ["Each transition is smeared by 0.1 eV, which limits how well an onset is placed.", "r²SCAN misplaces the f levels of La, so the transitions from or to them are unreliable.", "The remaining notes are on the crystal's structure and ground state.", "Without spin–orbit coupling, the gap in r²SCAN of a compound of Pb, Bi or Po can be far wider than the real one, as it is in PbTe and Bi₂Te₃.", "With spin–orbit coupling a gap in r²SCAN is usually too narrow, so it needn't be nearer the real one than the gap without."], "structure": {"cell": {"a": 6.617, "b": 4.132, "c": 7.788, "beta": 106.93}, "sites": [["La", "2e", 0.2023, 0.25, 0.4309], ["Bi", "2e", 0.1867, 0.25, 0.919], ["O", "2e", 0.9801, 0.25, 0.1033], ["O", "2e", 0.9846, 0.25, 0.6383], ["S", "2e", 0.5616, 0.25, 0.2874]], "relaxed_in": "r²SCAN", "starting_structure": "a calculated one from the Alexandria database"}, "values": {"refractive_index_at_long_wavelengths": 2.43, "electronic_permittivity": 5.92, "refractive_index_at_589_nm": 2.59, "refractive_index_at_589_nm_by_polarisation": {"along b": 2.53, "nearly perpendicular to the bc plane": 2.57, "at 7° from c": 2.67}, "birefringence_at_long_wavelengths": 0.113, "birefringence_at_589_nm": 0.149, "abbe_number": 11, "onset_of_direct_absorption_at_1_per_μm_eV": 3.32, "onset_above_band_gap_eV": 0.29, "onset_of_direct_absorption_at_10_per_μm_eV": 3.45, "direct_absorption_at_589_nm_per_μm": 0, "efficiency_of_an_ideal_solar_cell_0.5_μm_thick_by_direct_absorption_percent": 1.9}, "ground_state": {"method": "r²SCAN", "program": "dft", "energy_above_hull_meV_per_atom": 43, "magnetic_order": "none"}, "notes_on_the_results": {"notes": ["Every transition is moved up by 0.57 eV, which without the coupling would make the least direct gap 3.69 eV, as in HSE06. The coupling narrows r²SCAN's least direct gap by 0.37 eV, to 2.76 eV, which the shift makes 3.32 eV. It narrows r²SCAN's band gap by 0.36 eV, and the same change turns the 3.40 eV in HSE06 into 3.04 eV.", "Up to 10 eV, the mean ε₂, smoothed, has peaks of 6.9 at 4.1 eV and 8.1 at 5.2 eV.", "Sunlight (AM1.5G) offers 1.7 mA/cm² above the band gap of 3.04 eV, of which a film 500 nm thick on a mirror, with no reflection at its front, absorbs 0.8 by direct transitions. With only the radiative loss of a perfect absorber with that gap, a film's efficiency would be 1.9%.", "Without the coupling, by the same functional and shift, absorption would reach 1 per μm at 3.74 eV, which is 0.34 eV above its band gap of 3.40 eV; the index at 589 nm would be 2.51; the Abbe number would be 14.9; a film's efficiency would be 0.4%."]}, "run_times": {"this_property": ["r²SCAN single point (10 atoms, 50 k-points): 6 s on 4 vCPUs (AMD EPYC).", "HSE06 single point with band energies (10 atoms, 50 k-points, bands at 10 k-points): 21 s on 16 vCPUs (AMD EPYC).", "r²SCAN+SOC single point with band energies (10 atoms, 50 k-points, with a search for the band edges over many further k-points): 11 s on 16 vCPUs (AMD EPYC).", "r²SCAN+SOC single point with independent-particle optics (10 atoms, 80 k-points, 2,160-point k-mesh for the optics, 128 empty bands): 17 min on 32 vCPUs (AMD EPYC).", "r²SCAN single point with independent-particle optics (10 atoms, 80 k-points, 2,160-point k-mesh for the optics, 64 empty bands): 2.3 min on 16 vCPUs (AMD EPYC).", "r²SCAN single point with independent-particle optics (10 atoms, 80 k-points, 64 empty bands): 3.7 min on 4 vCPUs (AMD EPYC).", "Together these used 10 vCPU-hours."]}}